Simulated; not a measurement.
{"material": "amorphous Ge₂₀Se₆₄S₁₆", "family": "selector and phase-change alloys", "design": {"base": "Se", "second": "Ge", "second_percent": 20, "third": "S", "third_percent": 16, "fourth": null, "fourth_percent": 0}, "nominal_atomic_percent": {"Ge": 20.0, "S": 16.0, "Se": 64.0}, "method": "A learned potential (a NEP) cooled 6 melts of about 100 atoms (starting temperature 1200 K) at 0.7 K/ps, under 0.3 GPa, and another, PET-MAD, annealed them. r²SCAN+rVV10 then relaxed each glass's atoms and volume at 0 K. The melts were cooled under a load, which was chosen to bring six trial glasses near their measured densities. So fast a quench leaves more disorder than a real glass has, and the composition may really crystallise or unmix. VASP then calculated the cells in r²SCAN+rVV10 at one k-point, without spin. A cell counts as relaxed if no force is over 0.15 eV/Å. A learned potential proposes how the ions follow a strain or a field, and directions in which it slides are pinned. That can leave one cell's modulus a fifth too high. The moduli are Voigt's averages, an upper bound. Neighbours are counted within 0.4 Å of the sum of their covalent radii but not across four-membered rings, and their means are over the atoms. The mean bond length averages each kind of bond's median. The formation energy is from the elements' crystals and molecules, whose runs had their own cutoff and k-meshes, with no correction. The electrons' responses are plain r²SCAN's. The spectrum is of independent electrons on a finer mesh, with the empty bands raised by HSE06's shift. Tauc's line is fitted where α is 100,000 to 400,000 per cm. The index is at 1550 nm, from that spectrum alone. The index leaves out the defects' absorption, below the Tauc gap or under 0.25 eV in r²SCAN. A nearly gapless cell's index can be a fifth from the others'.", "check_against_measurements": {"summary": "Against measurements on chalcogenide films and glasses, this method's mean error, and its root-mean-square error in a change, were: density 3% low and 4% (32 cases, and 1 with no value); Young's modulus 14% low and 20% (32 cases); index 7% high and 11% (18 cases); dielectric constant κ 4% high and 24% (8 cases, and 2 with no value); Tauc gap 22% low and 29% (27 cases). Over amorphous materials of all sorts, they were 1% high and 2% for 50 bond lengths, and 1% high and 13% for 53 coordination numbers. Between like materials the Tauc gap did no better than predicting no change. There were too few cases to judge dielectric constant κ. No formation energy or thermal conductivity was compared.", "properties": {"density": {"bar": "met", "least_change_taken_as_resolved": "10%"}, "Young's modulus": {"bar": "missed, with an error in a change of 20%, against a bar of 13% and 44% for predicting no change", "least_change_taken_as_resolved": "22%"}, "refractive index": {"bar": "missed, with an error in a change of 11%, against a bar of 3.5% and 22% for predicting no change", "least_change_taken_as_resolved": "13%"}, "mean bond length": {"bar": "missed, with an error in a change of 2.7% among films, against a bar of 2% and 22% for predicting no change", "least_change_taken_as_resolved": "4%"}, "mean coordination number": {"bar": "missed, with an error in a change of 13% (15% among films), against a bar of 10% and 69% for predicting no change", "least_change_taken_as_resolved": "17%"}}, "failed": {"Tauc gap, between like materials": "an error in a change of 29%, against a bar of 9% and 24% for predicting no change"}}, "remarks": ["Tauc's line is fitted to the cells' mean r²SCAN spectrum of independent electrons, raised by that much, where α is 100,000 to 400,000 cm⁻¹."], "density_g_per_cm3": {"mean": 3.851, "standard_error": 0.018, "cells": 6}, "youngs_modulus_gpa": {"mean": 12.58, "standard_error": 0.54, "cells": 6}, "refractive_index": {"mean": 2.373, "standard_error": 0.013, "cells": 4}, "static_dielectric_constant": {"mean": 6.937, "standard_error": 0.133, "cells": 3}, "tauc_gap_ev": {"mean": 1.842, "standard_error": 0.055, "cells": 4}, "mean_coordination": {"mean": 2.397, "standard_error": 0.003, "cells": 6}, "mean_bond_length_angstrom": {"mean": 2.334, "standard_error": 0.001, "cells": 6}, "formation_energy_ev_per_atom": {"mean": -0.111, "standard_error": 0.004, "cells": 6}, "reuss_lower_bound_on_youngs_modulus_gpa": 10.809, "neighbours": {"Ge": {"S": {"number": 1.142, "median_distance_angstrom": 2.244}, "Se": {"number": 2.858, "median_distance_angstrom": 2.38}}, "S": {"Ge": {"number": 1.427, "median_distance_angstrom": 2.244}, "S": {"number": 0.062, "median_distance_angstrom": 2.028}, "Se": {"number": 0.51, "median_distance_angstrom": 2.214}}, "Se": {"Ge": {"number": 0.893, "median_distance_angstrom": 2.38}, "S": {"number": 0.128, "median_distance_angstrom": 2.214}, "Se": {"number": 0.974, "median_distance_angstrom": 2.354}}}, "spectrum": {"note": "Near and below the gap it includes the defect states that so fast a quench leaves.", "photon_energy_ev": [0.8, 1.3, 1.8, 2.3, 2.8, 3.3, 3.8, 4.3, 4.8], "epsilon_2": [0.276, 0.253, 0.155, 0.646, 2.832, 4.607, 5.619, 5.371, 5.028]}, "notes_on_the_results": {"remarks": ["Cell 4 gave no response to a field. Its gap in r²SCAN is under 0.25 eV, which is too narrow for a finite field.", "HSE06's highest filled and lowest empty levels at Γ, which may be a defect's, lie 2.27, 2.25, 2.11, 0.12 eV apart in the cells. It puts the six levels on each side of the gap 0.64 eV further apart, on average, than r²SCAN does.", "The cells' own indices are 2.354, 2.356, 2.408, 2.376, and those cells' mean density is 3.864 g/cm³."]}, "run_times": ["melt and quench on a learned NEP in LAMMPS, and an anneal on PET-MAD-S 1.6, 6 runs (100 atoms): 691 to 815 s each on 4 vCPUs (Intel Xeon).", "r²SCAN+rVV10 relaxation in VASP, 6 runs (100 atoms): 413 to 11,619 s each on 16 vCPUs (AMD EPYC, Intel Xeon).", "r²SCAN response to a field in VASP, 3 runs (100 atoms): 1,958 to 2,922 s each on 16 vCPUs (AMD EPYC).", "r²SCAN+rVV10 force constants in VASP, 3 runs (100 atoms): 510 to 875 s each on 16 vCPUs (AMD EPYC, Intel Xeon).", "r²SCAN+rVV10 elastic constants in VASP, 6 runs (100 atoms): 1,090 to 2,081 s each on 16 vCPUs (AMD EPYC, Intel Xeon).", "HSE06 levels in VASP, 4 runs (100 atoms): 179 to 2,008 s each on 16 vCPUs (AMD EPYC, Intel Xeon).", "r²SCAN optical spectrum in VASP, 4 runs (100 atoms): 537 to 2,023 s each on 16 vCPUs (AMD EPYC, Intel Xeon).", "r²SCAN response to a field in VASP, with no result: 118 s on 16 vCPUs (Intel Xeon)."]}